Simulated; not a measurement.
{"formula": "Cu2FeGeS4", "space_group": "Pmn2_1", "property": "effective masses", "method": {"name": "r²SCAN without spin–orbit coupling or phonons, as the bare bands' conductivity masses, averaged over each edge's carriers at 300 K", "program": "The DFT code and BoltzTraP2 26.3.1"}, "notes": ["A carrier's mass is the harmonic mean over directions.", "The distance to the next band is the least at one k-point, among the states within 0.1 eV of the edge.", "The masses are averaged over magnetic domains.", "The moments are held in their order, which a real crystal may have lost at 300 K. Another order, even of nearly the same energy, can halve or double a heavy mass.", "The remaining notes are on the crystal's structure and ground state.", "r²SCAN can choose the wrong magnetic order, or give one to a crystal that really has none."], "caution": "Some of these results are doubtful; see the notes after them.", "values": {"electron_mass_mₑ": 13, "electron_masses_by_direction_mₑ": {"along c": 13, "along a": 13, "along b": 13}, "electron_density_of_states_mass_mₑ": 15, "effective_density_of_conduction_states_at_300_K_per_cm3": 1.5e+21, "distance_to_the_next_conduction_band_of_its_spin_eV": 0.0, "hole_mass_mₑ": 4.1, "hole_masses_by_direction_mₑ": {"along a": 2.9, "along b": 4.3, "along c": 6.5}, "hole_density_of_states_mass_mₑ": 7.8, "effective_density_of_valence_states_at_300_K_per_cm3": 5.5e+20, "distance_to_the_next_valence_band_of_its_spin_eV": 0.0}, "structure": {"cell": {"a": 7.473, "b": 6.416, "c": 6.164}, "sites": [["Cu", "4b", 0.2492, 0.1719, 0], ["Fe", "2a", 0, 0.3385, 0.4906], ["Ge", "2a", 0, 0.6688, 0.993], ["S", "2a", 0, 0.3386, 0.8689], ["S", "2a", 0, 0.6736, 0.3602], ["S", "4b", 0.2541, 0.1636, 0.37]], "relaxed_in": "r²SCAN", "starting_structure": "a calculated one from the Open Quantum Materials Database"}, "ground_state": {"method": "r²SCAN", "program": "dft", "energy_above_hull_meV_per_atom": 9, "magnetic_order": "antiferromagnetic"}, "notes_on_the_results": {"notes": ["The gap of these bands, 0.87 eV, is well under HSE06's, 2.08, but HSE06 can overstate the gaps of such compounds, so either may be the nearer.", "The magnetic cell is twice as large as the crystal's primitive cell. That folds the bands, so the next band can be the same one, brought from another wavevector.", "The remaining notes are on the crystal's structure and ground state.", "The crystal lies 9 meV per atom above another structure of this formula, a measured one (COD 9012061) in space group I-42m.", "Without a U, the gap in r²SCAN of a compound with moments on an open d shell can be several times too narrow."], "on_the_method": {"known_error": "We have no test on magnets or on bands as narrow as its electrons' and holes', whose masses depend strongly on the functional, and whose real carriers often hop as small polarons."}}, "run_times": {"this_property": ["r²SCAN single point with band energies, 8 runs (32 atoms, 75 k-points, spin-polarised): from 58 s (bands at 2 k-points) to 10 min (bands at 268 k-points) on 16 vCPUs, summing to 35 min.", "BoltzTraP2, band interpolation and Boltzmann transport (32 atoms, 20 bands, 546 irreducible k-points): 7 s on 4 vCPUs (AMD EPYC).", "Together these used 9.3 vCPU-hours."]}}